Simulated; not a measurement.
{"pair": "N–Re", "atomic_numbers": [7, 75], "series": ["Short-range repulsion between N and another atom", "Short-range repulsion between Re and another atom"], "about": "The energy of two neutral atoms as they're pushed together, over that of the separate atoms in the same method. It sets how an ion scatters and slows in plasma etching, sputtering and implantation. Each value is that of the lowest electronic state found with the nuclei at rest. A real collision can be too fast to stay in that state, and can eject electrons, and in a solid the neighbours change the last few eV.", "method": "All-electron calculations in PySCF, spin-unrestricted, with scalar relativity (spin-free X2C), Gaussian nuclei, density fitting and no spin–orbit coupling. The basis is Dyall's uncontracted all-electron triple-zeta one, to which we added even-tempered diffuse functions, and d and f functions in its gaps. It has no counterpoise correction. Of the functionals, r²SCAN is the main one, and only ωB97M-V has a term for dispersion.", "search": "At each distance r²SCAN searched the spins and the numbers of filled σ, π, δ and φ orbitals, in the like double-zeta basis, with real orbitals and the symmetry C2v. It moved one electron at a time, tried the neighbouring distances' configurations and orbitals, and tried opposite spins on the two atoms. The other methods ranked up to twelve of its configurations within 2 eV of its lowest, in that basis. Its own lowest few and each of theirs were then run in the triple-zeta basis, where each method gives its lowest. They all start from r²SCAN's orbitals, so they can miss a state that it puts higher or lacks, as where Hartree–Fock would part the two spins further, or slide into another of the same symmetry. No solution's stability was tested, so one may be a saddle point, and too high. For each free atom, up to eight within 2 eV were run in every method. A d-block atom was also run from every high-spin filling of its s and d orbitals, and of their hybrids. Under about 100 eV, Hartree–Fock then made a like search of its own for the pair, and gives the lower of its two results. MP2 and CCSD(T) weren't run on that search's states.", "correlated_methods": "CCSD(T) is unrestricted MP2 in the triple-zeta basis, plus the difference between CCSD(T) and MP2 in the double-zeta one, without its highest empty orbitals. For the pair it's the lowest over the configurations that are lowest in r²SCAN, ωB97M-V or MP2. A run with an amplitude over 0.6 has broken down, and isn't counted, for the pair or for an atom. CCSD(T) also needs the same Hartree–Fock determinant in both bases. So under 100 eV it isn't given where a jump in the difference between their MP2 correlation energies suggests otherwise, as at about 0.2% of points. MP2 and CCSD(T) correlate the outer 34 of the 82 electrons, and are given only at distances where a gap still lies between those and the rest. In MP2 tests of four heavy pairs that freeze shallow shells, that raised the repulsion by up to 4% at 20 to 110 eV, and by up to 16% at a few eV.", "formulas": "ZBL, Kr–C and Molière aren't calculations of this pair. They're the general screened Coulomb formulas that simulators of sputtering and implantation use, with the last two on Firsov's screening length, as in SDTrimSP's manual (Mutzke et al., report IPP 2019-02).", "numerical_checks": "A sample of 89 pairs was searched again, about twice as widely. Atoms with open d shells are the hardest to search, and there is one such atom in 39 of those pairs, and two in 14. Of the sample's 1845 distances, the second search was over 0.05 eV lower at 5 (at worst by 0.08 eV, for Mg–La at 2.2 Å, or 4% of its energy of 2.11 eV), and the first at 4 (at worst by 0.12 eV, for Br–Zr at 2 Å, or 7.1% of its energy of -1.67 eV). At 24 test geometries of 12 pairs, a much finer grid, exact integrals on the same density, and dropping fewer nearly dependent functions each moved r²SCAN's repulsion by at most 0.004 eV, and at most 0.7%.", "lab_check": "This sort of pair hasn't been checked against measurements, which we have only for pairs of noble gases. Pairs of noble gases missed our check against 26 curves of 14 pairs, which were fitted to the scattering of fast beams between 1954 and 1974, and mostly come from one review (Leonas, Sov. Phys. Usp. 15, 266 (1973)). At the middles of those curves, from 0.4 to 78 eV, r²SCAN's closest approach is off by a mean 5.4% (the mark was 5%, the signed mean is +3.7% and the worst 13%), CCSD(T)'s by 5.4% and the ZBL formula's by 9.7%. In its changes between pairs, of a mean 0.61 Å, r²SCAN is off by 21% (the mark was a third), with the right sign in 219 of the 222 over 0.1 Å.", "doubts": ["All the methods lack spin–orbit coupling, which is strong in Re. In rough tests of six pairs with W, Pt, Pb or Bi (smeared r²SCAN without spin, in the double-zeta basis), it raised the repulsion by 8 to 48% at 2 to 5 eV, and moved it by up to 5% near 35 eV, and by at most 0.6% over 200 eV. So the last few eV are probably too low, and the free atom's spin needn't be the real one's."], "free_atoms_in_r²SCAN": {"N": {"spin": 3, "highest_filled_level_eV": -8.89}, "Re": {"spin": 5, "highest_filled_level_eV": -4.91}}, "energies_eV": [{"distance_Å": 0.2, "r²SCAN": 8255.1, "LDA": 8248.5, "PBE0": 8253.6, "ωB97M-V": 8254.7, "Hartree–Fock": 8252.6, "MP2": 8251.4, "CCSD(T)": 8251.8, "ZBL": 9313.0, "Kr–C": 8728.8, "Molière": 8514.7}, {"distance_Å": 0.25, "r²SCAN": 5050.0, "LDA": 5043.3, "PBE0": 5049.3, "ωB97M-V": 5050.8, "Hartree–Fock": 5050.4, "MP2": 5048.7, "ZBL": 5737.1, "Kr–C": 5380.5, "Molière": 5386.0}, {"distance_Å": 0.3, "r²SCAN": 3287.2, "LDA": 3280.6, "PBE0": 3287.1, "ωB97M-V": 3288.8, "Hartree–Fock": 3291.3, "MP2": 3286.9, "CCSD(T)": 3288.2, "ZBL": 3741.2, "Kr–C": 3511.0, "Molière": 3640.0}, {"distance_Å": 0.35, "r²SCAN": 2203.5, "LDA": 2197.5, "PBE0": 2203.5, "ωB97M-V": 2204.9, "Hartree–Fock": 2208.3, "MP2": 2201.8, "CCSD(T)": 2203.6, "ZBL": 2544.9, "Kr–C": 2385.9, "Molière": 2574.5}, {"distance_Å": 0.4, "r²SCAN": 1517.5, "LDA": 1512.2, "PBE0": 1517.6, "ωB97M-V": 1518.7, "Hartree–Fock": 1522.1, "MP2": 1515.1, "CCSD(T)": 1516.8, "ZBL": 1789.2, "Kr–C": 1672.3, "Molière": 1880.0}, {"distance_Å": 0.45, "r²SCAN": 1075.9, "LDA": 1071.0, "PBE0": 1076.0, "ωB97M-V": 1077.0, "Hartree–Fock": 1080.5, "MP2": 1073.5, "CCSD(T)": 1075.2, "ZBL": 1291.9, "Kr–C": 1201.7, "Molière": 1404.9}, {"distance_Å": 0.5, "r²SCAN": 781.5, "LDA": 776.8, "PBE0": 781.5, "ωB97M-V": 782.5, "Hartree–Fock": 786.3, "MP2": 779.4, "CCSD(T)": 781.0, "ZBL": 953.4, "Kr–C": 881.4, "Molière": 1067.9}, {"distance_Å": 0.6, "r²SCAN": 429.2, "LDA": 424.9, "PBE0": 429.2, "ωB97M-V": 430.0, "Hartree–Fock": 434.5, "MP2": 427.8, "CCSD(T)": 429.2, "ZBL": 546.6, "Kr–C": 498.5, "Molière": 639.7}, {"distance_Å": 0.7, "r²SCAN": 240.0, "LDA": 236.4, "PBE0": 240.0, "ωB97M-V": 240.8, "Hartree–Fock": 245.6, "MP2": 238.7, "CCSD(T)": 240.3, "ZBL": 330.2, "Kr–C": 296.9, "Molière": 396.0}, {"distance_Å": 0.8, "r²SCAN": 134.3, "LDA": 131.1, "PBE0": 134.2, "ωB97M-V": 134.7, "Hartree–Fock": 139.0, "MP2": 133.1, "CCSD(T)": 134.6, "ZBL": 207.3, "Kr–C": 183.9, "Molière": 250.7}, {"distance_Å": 0.9, "r²SCAN": 74.37, "LDA": 71.93, "PBE0": 74.39, "ωB97M-V": 74.93, "Hartree–Fock": 78.69, "MP2": 73.97, "CCSD(T)": 75.02, "ZBL": 134.1, "Kr–C": 117.3, "Molière": 161.3}, {"distance_Å": 1.0, "r²SCAN": 40.09, "LDA": 37.85, "PBE0": 40.11, "ωB97M-V": 40.59, "Hartree–Fock": 44.51, "MP2": 39.89, "CCSD(T)": 40.86, "ZBL": 88.86, "Kr–C": 76.48, "Molière": 105.1}, {"distance_Å": 1.1, "r²SCAN": 20.06, "LDA": 17.93, "PBE0": 20.11, "ωB97M-V": 20.57, "Hartree–Fock": 24.78, "MP2": 19.99, "CCSD(T)": 20.93, "ZBL": 60.11, "Kr–C": 50.74, "Molière": 69.22}, {"distance_Å": 1.2, "r²SCAN": 8.197, "LDA": 6.043, "PBE0": 8.302, "ωB97M-V": 8.603, "Hartree–Fock": 13.29, "MP2": 7.987, "CCSD(T)": 8.882, "ZBL": 41.4, "Kr–C": 34.12, "Molière": 45.96}, {"distance_Å": 1.3, "r²SCAN": 1.097, "LDA": -1.119, "PBE0": 1.216, "ωB97M-V": 1.462, "Hartree–Fock": 6.536, "MP2": 0.661, "CCSD(T)": 1.64, "ZBL": 28.98, "Kr–C": 23.18, "Molière": 30.73}, {"distance_Å": 1.4, "r²SCAN": -2.897, "LDA": -5.077, "PBE0": -2.719, "ωB97M-V": -2.463, "Hartree–Fock": 2.822, "MP2": -3.439, "CCSD(T)": -2.426, "ZBL": 20.59, "Kr–C": 15.88, "Molière": 20.66}, {"distance_Å": 1.5, "r²SCAN": -4.829, "LDA": -6.984, "PBE0": -4.597, "ωB97M-V": -4.326, "Hartree–Fock": 1.048, "MP2": -5.305, "CCSD(T)": -4.441, "ZBL": 14.83, "Kr–C": 10.95, "Molière": 13.97}], "closest_approach": {"about": "The turning point of a head-on collision with that energy in the centre-of-mass frame, by interpolating each method's energies.", "values": [{"energy_eV": 1, "distance_Å": {"r²SCAN": 1.302, "LDA": 1.264, "PBE0": 1.304, "ωB97M-V": 1.309, "MP2": 1.294, "CCSD(T)": 1.312, "ZBL": 2.481, "Kr–C": 2.174, "Molière": 2.199}, "formulas'_errors_in_%_of_r²SCAN's_distance": {"ZBL": 90.6, "Kr–C": 67.0, "Molière": 68.9}, "of_the_methods_but_Hartree–Fock": {"spread_in_%_of_r²SCAN's_distance": 3.7, "against_ZBL": "all stop the atoms closer together"}}, {"energy_eV": 3, "distance_Å": {"r²SCAN": 1.267, "LDA": 1.236, "PBE0": 1.269, "ωB97M-V": 1.273, "Hartree–Fock": 1.393, "MP2": 1.262, "CCSD(T)": 1.276, "ZBL": 2.047, "Kr–C": 1.859, "Molière": 1.903}, "formulas'_errors_in_%_of_r²SCAN's_distance": {"ZBL": 61.5, "Kr–C": 46.7, "Molière": 50.2}, "of_the_methods_but_Hartree–Fock": {"spread_in_%_of_r²SCAN's_distance": 3.2, "against_ZBL": "all stop the atoms closer together"}}, {"energy_eV": 10, "distance_Å": {"r²SCAN": 1.181, "LDA": 1.161, "PBE0": 1.182, "ωB97M-V": 1.185, "Hartree–Fock": 1.242, "MP2": 1.179, "CCSD(T)": 1.188, "ZBL": 1.625, "Kr–C": 1.525, "Molière": 1.586}, "formulas'_errors_in_%_of_r²SCAN's_distance": {"ZBL": 37.6, "Kr–C": 29.1, "Molière": 34.3}, "of_the_methods_but_Hartree–Fock": {"spread_in_%_of_r²SCAN's_distance": 2.3, "against_ZBL": "all stop the atoms closer together"}}, {"energy_eV": 30, "distance_Å": {"r²SCAN": 1.044, "LDA": 1.033, "PBE0": 1.044, "ωB97M-V": 1.046, "Hartree–Fock": 1.068, "MP2": 1.043, "CCSD(T)": 1.048, "ZBL": 1.29, "Kr–C": 1.233, "Molière": 1.306}, "formulas'_errors_in_%_of_r²SCAN's_distance": {"ZBL": 23.6, "Kr–C": 18.1, "Molière": 25.1}, "of_the_methods_but_Hartree–Fock": {"spread_in_%_of_r²SCAN's_distance": 1.4, "against_ZBL": "all stop the atoms closer together"}}, {"energy_eV": 100, "distance_Å": {"r²SCAN": 0.85, "LDA": 0.846, "PBE0": 0.85, "ωB97M-V": 0.851, "Hartree–Fock": 0.858, "MP2": 0.849, "CCSD(T)": 0.851, "ZBL": 0.971, "Kr–C": 0.937, "Molière": 1.012}, "formulas'_errors_in_%_of_r²SCAN's_distance": {"ZBL": 14.2, "Kr–C": 10.2, "Molière": 19.0}, "of_the_methods_but_Hartree–Fock": {"spread_in_%_of_r²SCAN's_distance": 0.7, "against_ZBL": "all stop the atoms closer together"}}, {"energy_eV": 300, "distance_Å": {"r²SCAN": 0.661, "LDA": 0.659, "PBE0": 0.661, "ωB97M-V": 0.662, "Hartree–Fock": 0.665, "MP2": 0.661, "CCSD(T)": 0.662, "ZBL": 0.72, "Kr–C": 0.698, "Molière": 0.76}, "formulas'_errors_in_%_of_r²SCAN's_distance": {"ZBL": 8.9, "Kr–C": 5.5, "Molière": 14.9}, "of_the_methods_but_Hartree–Fock": {"spread_in_%_of_r²SCAN's_distance": 0.4, "against_ZBL": "all stop the atoms closer together"}}, {"energy_eV": 1000, "distance_Å": {"r²SCAN": 0.4612, "LDA": 0.4604, "PBE0": 0.4612, "ωB97M-V": 0.4613, "Hartree–Fock": 0.4619, "MP2": 0.4608, "CCSD(T)": 0.4611, "ZBL": 0.4919, "Kr–C": 0.4793, "Molière": 0.512}, "formulas'_errors_in_%_of_r²SCAN's_distance": {"ZBL": 6.7, "Kr–C": 3.9, "Molière": 11.1}, "of_the_methods_but_Hartree–Fock": {"spread_in_%_of_r²SCAN's_distance": 0.2, "against_ZBL": "all stop the atoms closer together"}}, {"energy_eV": 3000, "distance_Å": {"r²SCAN": 0.3111, "LDA": 0.3109, "PBE0": 0.3111, "ωB97M-V": 0.3112, "Hartree–Fock": 0.3113, "MP2": 0.3111, "CCSD(T)": 0.3112, "ZBL": 0.3281, "Kr–C": 0.3198, "Molière": 0.3272}, "formulas'_errors_in_%_of_r²SCAN's_distance": {"ZBL": 5.4, "Kr–C": 2.8, "Molière": 5.2}, "of_the_methods_but_Hartree–Fock": {"spread_in_%_of_r²SCAN's_distance": 0.1, "against_ZBL": "all stop the atoms closer together"}}]}, "momentum_transfer_cross_section": {"about": "The classical scattering integral of 1 − cos θ over the impact area, at that energy in the centre-of-mass frame, by our own quadrature. A calculated curve counts only where it's positive, so the pair's attraction is left out. The nuclear stopping is the energy that the moving atom loses to one at rest, integrated over the impact area, and so is that area times half its loss in a head-on collision. It's for the elements' mean masses, and leaves out electronic stopping.", "values": [{"energy_eV": 100, "area_Å²": {"r²SCAN": 2.63, "LDA": 2.6, "PBE0": 2.63, "ωB97M-V": 2.64, "MP2": 2.63, "CCSD(T)": 2.64, "ZBL": 3.53, "Kr–C": 3.28, "Molière": 3.78}, "formulas'_errors_in_%_of_r²SCAN's_area": {"ZBL": 34.4, "Kr–C": 24.9, "Molière": 43.8}, "nuclear_stopping": {"N on Re": {"energy_in_the_laboratory_eV": 108, "eV_Å²": {"r²SCAN": 36.8, "ZBL": 49.4}}, "Re on N": {"energy_in_the_laboratory_eV": 1429, "eV_Å²": {"r²SCAN": 489.0, "ZBL": 657.0}}}}, {"energy_eV": 300, "area_Å²": {"r²SCAN": 1.66, "LDA": 1.65, "PBE0": 1.66, "ωB97M-V": 1.66, "MP2": 1.66, "CCSD(T)": 1.66, "ZBL": 2.01, "Kr–C": 1.89, "Molière": 2.23}, "formulas'_errors_in_%_of_r²SCAN's_area": {"ZBL": 21.1, "Kr–C": 13.6, "Molière": 34.4}, "nuclear_stopping": {"N on Re": {"energy_in_the_laboratory_eV": 323, "eV_Å²": {"r²SCAN": 69.7, "ZBL": 84.4}}, "Re on N": {"energy_in_the_laboratory_eV": 4288, "eV_Å²": {"r²SCAN": 927.0, "ZBL": 1120.0}}}}, {"energy_eV": 1000, "area_Å²": {"r²SCAN": 0.862, "LDA": 0.859, "PBE0": 0.862, "ωB97M-V": 0.863, "MP2": 0.861, "CCSD(T)": 0.862, "ZBL": 0.984, "Kr–C": 0.931, "Molière": 1.09}, "formulas'_errors_in_%_of_r²SCAN's_area": {"ZBL": 14.1, "Kr–C": 7.9, "Molière": 26.4}, "nuclear_stopping": {"N on Re": {"energy_in_the_laboratory_eV": 1075, "eV_Å²": {"r²SCAN": 121.0, "ZBL": 138.0}}, "Re on N": {"energy_in_the_laboratory_eV": 14294, "eV_Å²": {"r²SCAN": 1600.0, "ZBL": 1830.0}}}}, {"energy_eV": 3000, "area_Å²": {"r²SCAN": 0.413, "LDA": 0.412, "PBE0": 0.413, "ωB97M-V": 0.413, "MP2": 0.413, "CCSD(T)": 0.413, "ZBL": 0.462, "Kr–C": 0.439, "Molière": 0.482}, "formulas'_errors_in_%_of_r²SCAN's_area": {"ZBL": 11.8, "Kr–C": 6.3, "Molière": 16.8}, "nuclear_stopping": {"N on Re": {"energy_in_the_laboratory_eV": 3226, "eV_Å²": {"r²SCAN": 173.0, "ZBL": 194.0}}, "Re on N": {"energy_in_the_laboratory_eV": 42882, "eV_Å²": {"r²SCAN": 2300.0, "ZBL": 2580.0}}}}]}, "electronic_states": {"about": "In r²SCAN. The screening is the energy as a share of the bare nuclei's repulsion. The spin is the excess of electrons with one spin over those with the other, or 2S. Where S² is well over S(S + 1), the determinant mixes several spin states, and its spin needn't be the true ground state's. Other methods' spins are given where their lowest configuration's differs. A dipole is positive if the second atom's end is. The next configuration's energy is over the lowest's, and is given only where one that was run lies within 1 eV. It has to differ in its numbers of σ, π, δ or φ electrons, or of doubly filled orbitals.", "values": [{"distance_Å": 0.2, "screening": 0.218, "electrons": "30 σ, 32 π, 16 δ, 4 φ", "spin": 0, "S²": 0.0, "highest_filled_level_eV": -3.72, "dipole_D": -2.52, "next_configuration_eV": 0.41, "starts_tried": 6}, {"distance_Å": 0.25, "screening": 0.167, "electrons": "30 σ, 32 π, 16 δ, 4 φ", "spin": 0, "S²": 0.0, "highest_filled_level_eV": -3.69, "dipole_D": -3.24, "next_configuration_eV": 0.4, "starts_tried": 11}, {"distance_Å": 0.3, "screening": 0.13, "electrons": "30 σ, 32 π, 16 δ, 4 φ", "spin": 0, "S²": 0.0, "highest_filled_level_eV": -3.74, "dipole_D": -4.0, "next_configuration_eV": 0.65, "starts_tried": 8}, {"distance_Å": 0.35, "screening": 0.102, "electrons": "30 σ, 32 π, 16 δ, 4 φ", "spin": 0, "S²": 0.0, "highest_filled_level_eV": -4.11, "dipole_D": -3.34, "starts_tried": 8}, {"distance_Å": 0.4, "screening": 0.0803, "electrons": "30 σ, 32 π, 16 δ, 4 φ", "spin": 0, "S²": 0.0, "highest_filled_level_eV": -4.41, "dipole_D": -2.26, "starts_tried": 8}, {"distance_Å": 0.45, "screening": 0.064, "electrons": "30 σ, 32 π, 16 δ, 4 φ", "spin": 0, "S²": 0.0, "highest_filled_level_eV": -4.48, "dipole_D": -1.87, "starts_tried": 8}, {"distance_Å": 0.5, "screening": 0.0517, "electrons": "30 σ, 32 π, 16 δ, 4 φ", "spin": 0, "S²": 0.0, "highest_filled_level_eV": -4.44, "dipole_D": -1.79, "starts_tried": 8}, {"distance_Å": 0.6, "screening": 0.0341, "electrons": "30 σ, 32 π, 16 δ, 4 φ", "spin": 0, "S²": 0.0, "highest_filled_level_eV": -4.33, "dipole_D": -1.32, "starts_tried": 9}, {"distance_Å": 0.7, "screening": 0.0222, "electrons": "30 σ, 32 π, 16 δ, 4 φ", "spin": 0, "S²": 0.0, "highest_filled_level_eV": -4.01, "dipole_D": 0.76, "spin_in_other_methods": {"Hartree–Fock": 2}, "next_configuration_eV": 0.94, "starts_tried": 14}, {"distance_Å": 0.8, "screening": 0.0142, "electrons": "30 σ, 32 π, 16 δ, 4 φ", "spin": 0, "S²": 0.0, "highest_filled_level_eV": -2.86, "dipole_D": 0.7, "spin_in_other_methods": {"Hartree–Fock": 2}, "next_configuration_eV": 0.2, "starts_tried": 16}, {"distance_Å": 0.9, "screening": 0.00885, "electrons": "31 σ, 32 π, 15 δ, 4 φ", "spin": 2, "S²": 2.0, "highest_filled_level_eV": -4.01, "dipole_D": -2.37, "next_configuration_eV": 0.62, "starts_tried": 19}, {"distance_Å": 1.0, "screening": 0.0053, "electrons": "31 σ, 32 π, 15 δ, 4 φ", "spin": 2, "S²": 2.0, "highest_filled_level_eV": -4.09, "dipole_D": -1.42, "starts_tried": 19}, {"distance_Å": 1.1, "screening": 0.00292, "electrons": "31 σ, 32 π, 15 δ, 4 φ", "spin": 2, "S²": 2.01, "highest_filled_level_eV": -3.88, "dipole_D": -0.41, "next_configuration_eV": 0.53, "starts_tried": 16}, {"distance_Å": 1.2, "screening": 0.0013, "electrons": "31 σ, 32 π, 15 δ, 4 φ", "spin": 2, "S²": 2.01, "highest_filled_level_eV": -3.82, "dipole_D": 0.58, "next_configuration_eV": 0.11, "starts_tried": 37}, {"distance_Å": 1.3, "screening": 0.000189, "electrons": "32 σ, 32 π, 14 δ, 4 φ", "spin": 0, "S²": 1.0, "highest_filled_level_eV": -5.4, "dipole_D": 0.23, "spin_in_other_methods": {"LDA": 2, "PBE0": 2, "ωB97M-V": 2, "Hartree–Fock": 2, "MP2": 2, "CCSD(T)": 2}, "next_configuration_eV": 0.17, "starts_tried": 33}, {"distance_Å": 1.4, "screening": -0.000537, "electrons": "32 σ, 32 π, 14 δ, 4 φ", "spin": 0, "S²": 1.0, "highest_filled_level_eV": -5.64, "dipole_D": 1.01, "spin_in_other_methods": {"LDA": 2, "PBE0": 2, "ωB97M-V": 2, "Hartree–Fock": 2, "MP2": 2, "CCSD(T)": 2}, "next_configuration_eV": 0.33, "starts_tried": 33}, {"distance_Å": 1.5, "screening": -0.000958, "electrons": "32 σ, 32 π, 14 δ, 4 φ", "spin": 0, "S²": 1.0, "highest_filled_level_eV": -5.83, "dipole_D": 1.63, "spin_in_other_methods": {"LDA": 2, "PBE0": 2, "ωB97M-V": 2, "Hartree–Fock": 2, "CCSD(T)": 2}, "next_configuration_eV": 0.42, "starts_tried": 33}]}, "convergence_with_the_basis": [{"distance_Å": 0.3, "r²SCAN_eV": {"double_zeta": 3310.8, "triple_zeta": 3287.2, "quadruple_zeta": 3284.9}, "triple_over_quadruple_in_%": 0.1}, {"distance_Å": 0.7, "r²SCAN_eV": {"double_zeta": 245.4, "triple_zeta": 240.0, "quadruple_zeta": 239.2}, "triple_over_quadruple_in_%": 0.4}, {"distance_Å": 1.0, "r²SCAN_eV": {"double_zeta": 41.47, "triple_zeta": 40.09, "quadruple_zeta": 39.72}, "triple_over_quadruple_in_%": 0.9}, {"distance_Å": 1.3, "r²SCAN_eV": {"double_zeta": 1.518, "triple_zeta": 1.097, "quadruple_zeta": 1.005}, "triple_over_quadruple_in_%": 9.1}], "against_VASP": {"about": "How close VASP's PAW files can come. These are other runs than those above: r²SCAN without spin and with Fermi smearing of 0.3 eV, for the pair and its atoms, so that both codes treat spin and occupations alike. The values are free energies. VASP had its PBE-made files, a cubic box of 11 Å and the stated cutoff. Its error is against PySCF with all electrons, and includes those of its frozen cores, its overlapping spheres, its cutoff and its box, and that of PySCF's basis. The box's reached 3.5% in tests with Cs, at 3 eV. VASP's error is given as a percentage only where the all-electron repulsion is over 3 eV. A null is a run that didn't converge or finish, as VASP's may not where its spheres overlap far.", "values": [{"distance_Å": 0.8, "all_electrons_eV": 127.9, "VASP_eV": {"N and Re at 400 eV": 102.3, "N and Re_pv at 400 eV": 153.9, "N_h_GW and Re_sv_GW at 900 eV": 127.2}, "error_in_%": {"N and Re at 400 eV": -20.1, "N and Re_pv at 400 eV": 20.3, "N_h_GW and Re_sv_GW at 900 eV": -0.6}}, {"distance_Å": 0.9, "all_electrons_eV": 68.28, "VASP_eV": {"N and Re at 400 eV": 60.88, "N and Re_pv at 400 eV": 91.44, "N_h_GW and Re_sv_GW at 900 eV": 69.8}, "error_in_%": {"N and Re at 400 eV": -10.8, "N and Re_pv at 400 eV": 33.9, "N_h_GW and Re_sv_GW at 900 eV": 2.2}}, {"distance_Å": 1.0, "all_electrons_eV": 34.21, "VASP_eV": {"N and Re at 400 eV": 33.37, "N and Re_pv at 400 eV": 50.7, "N_h_GW and Re_sv_GW at 900 eV": 35.77}, "error_in_%": {"N and Re at 400 eV": -2.5, "N and Re_pv at 400 eV": 48.2, "N_h_GW and Re_sv_GW at 900 eV": 4.5}}, {"distance_Å": 1.1, "all_electrons_eV": 14.22, "VASP_eV": {"N and Re at 400 eV": 15.6, "N and Re_pv at 400 eV": 24.44, "N_h_GW and Re_sv_GW at 900 eV": 15.13}, "error_in_%": {"N and Re at 400 eV": 9.7, "N and Re_pv at 400 eV": 71.8, "N_h_GW and Re_sv_GW at 900 eV": 6.4}}, {"distance_Å": 1.2, "all_electrons_eV": 2.307, "VASP_eV": {"N and Re at 400 eV": 4.139, "N and Re_pv at 400 eV": 8.023, "N_h_GW and Re_sv_GW at 900 eV": 2.694}}, {"distance_Å": 1.3, "all_electrons_eV": -4.698, "VASP_eV": {"N and Re at 400 eV": -3.22, "N and Re_pv at 400 eV": -1.797, "N_h_GW and Re_sv_GW at 900 eV": -4.55}}, {"distance_Å": 1.4, "all_electrons_eV": -8.578, "VASP_eV": {"N and Re at 400 eV": -7.659, "N and Re_pv at 400 eV": -7.252, "N_h_GW and Re_sv_GW at 900 eV": -8.511}}, {"distance_Å": 1.5, "all_electrons_eV": -10.44, "VASP_eV": {"N and Re at 400 eV": -9.943, "N and Re_pv at 400 eV": -9.88, "N_h_GW and Re_sv_GW at 900 eV": -10.41}}, {"distance_Å": 1.6, "all_electrons_eV": -11.03, "VASP_eV": {"N and Re at 400 eV": -10.76, "N and Re_pv at 400 eV": -10.78, "N_h_GW and Re_sv_GW at 900 eV": -11.0}}, {"distance_Å": 1.8, "all_electrons_eV": -10.16, "VASP_eV": {"N and Re at 400 eV": -10.04, "N and Re_pv at 400 eV": -10.07, "N_h_GW and Re_sv_GW at 900 eV": -10.14}}, {"distance_Å": 2.0, "all_electrons_eV": -8.252, "VASP_eV": {"N and Re at 400 eV": -8.179, "N and Re_pv at 400 eV": -8.202, "N_h_GW and Re_sv_GW at 900 eV": -8.23}}]}, "notes_on_the_results": {"doubts": ["CCSD(T) gave no result at 0.25 Å, as it or its Hartree–Fock run didn't converge, or its frozen orbitals had no gap above them in the smaller basis."]}, "run_times": ["a free atom's levels in PySCF, in r²SCAN and then Hartree–Fock, to choose its frozen core, 2 runs (1 atoms): 2 to 19 s each on 16 vCPUs (AMD EPYC).", "all-electron runs of a free atom in PySCF: a search of its configurations in r²SCAN, and then LDA, PBE0, ωB97M-V, Hartree–Fock, MP2 and CCSD(T), 2 runs (1 atoms): 7 to 132 s each on 16 vCPUs (AMD EPYC).", "all-electron runs of the pair at each distance in PySCF: a search of its configurations in r²SCAN, and then LDA, PBE0, ωB97M-V, Hartree–Fock, MP2 and CCSD(T) (2 atoms): 2,851 s on 32 vCPUs (AMD EPYC).", "a search of the pair's configurations, in all-electron Hartree–Fock in PySCF (2 atoms): 1,946 s on 16 vCPUs (AMD EPYC).", "all-electron runs of a free atom in PySCF, from each high-spin filling of its s and d orbitals: r²SCAN, LDA, PBE0, ωB97M-V, Hartree–Fock, MP2 and CCSD(T) (1 atoms): 314 s on 16 vCPUs (Intel Xeon).", "all-electron r²SCAN single points without spin in PySCF, of the pair and its atoms (2 atoms): 131 s on 16 vCPUs (AMD EPYC)."]}